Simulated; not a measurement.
{"material": "Pnma IrSi(011) on P6₃/mmc Be(10-10)", "family": "joints between two conductors", "design": {"substrate": "Be", "film": "IrSi", "fit": 1}, "method": "One abrupt interface between two stoichiometric slabs in vacuum, at 0 K, with the film strained to the substrate. Indices are on the axes of each space group's standard setting. Each crystal was relaxed beforehand in r²SCAN+rVV10 in VASP. The learned potential PET-MAD ranked its faces and endings, and with D3 chose the arrangement, and but for magnetic metals and some other magnets set the film's thinning and inner displacements and each slab's far face, which DFT holds as they are. r²SCAN+rVV10 in our DFT code (PAW, 480 eV, dipole correction) relaxed up to 6 Å on each side of the interface, and the same atoms of each slab alone, for up to three pairs of endings. The values are those of the pair with the highest work of separation less the cost of its two cuts, which is the potential's less what the bare slabs gain in DFT.", "check_against_measurements": {"summary": "The works were compared with published values for 30 pairs. The 6 pairs of solid elements, whose values rest on estimated surface energies, were 0.27 J/m² off (root mean square), but the 24 of a metal on a carbide, nitride or boride, mostly measured as liquid drops and then raised by 28% (the median by which the solid metals' calculated surface energies exceed their liquids' measured surface tensions), were 1.3 J/m² too high on average, and their differences hardly beat predicting none (1.15 against 1.26 J/m²). The work functions of 41 faces, nearly all of elements, were 0.31 eV off, and 0.11 eV too low on average. Works between other compounds, and the distance, are unchecked. About a fifth of the library was added after this comparison: most of its magnets, ordered alloys and semimetals, every crystal of over 24 atoms, and those with Pr, Nd or a noble gas.", "properties": {"work of separation": {"bar": "missed, with an error in a change of 1.18 J/m², against a bar of 0.45 and 1.44 for predicting no change", "least_change_taken_as_resolved": "1.45 J/m²"}, "contact potential": {"bar": "missed, with an error in a change of 0.41 eV, against a bar of 0.30 and 0.82 for predicting no change", "least_change_taken_as_resolved": "0.45 eV"}}}, "warnings": ["Nothing tests how far the two crystals would react in time, or whether this interface could be grown. Other faces, endings or oxygen contents can give very different values."], "substrate": {"formula": "Be", "space_group": "P6_3/mmc", "lattice_lengths_A": [2.261, 2.261, 3.574], "face": "(10-10)", "cells_in_the_ending": 1, "outer_planes_before_relaxing": "Be, Be at 0.7 Å, Be at 2.0 Å, Be at 2.6 Å", "bare_work_function_eV": 4.56}, "film": {"formula": "IrSi", "space_group": "Pnma", "lattice_lengths_A": [5.529, 3.248, 6.244], "face": "(011)", "cells_in_the_ending": 1, "outer_planes_before_relaxing": "Si₂, Ir₄ at 0.9 Å, Si₂ at 1.8 Å, Si₂ at 2.9 Å", "on_the_relaxed_bare_face": "each element's outermost atom lies at a depth of 0.0 Å for Si and 0.6 Å for Ir", "note": "The lattice lengths are the unstrained crystal's, and the bare levels the strained film's.", "bare_work_function_eV": 4.85}, "fit": "2 cells of IrSi(011) on 10 of Be(10-10), with [01-1] along [0001], in 80.8 Å² and 184 atoms; the film is strained by +2.2% and +1.6% in the plane and −1.6% along its normal", "values": {"work_of_separation_J_per_m2": 3.2, "shortest_distance_across_A": 2.21, "contact_potential_eV": 0.29}, "standard_errors": {}, "definitions": {"work_of_separation_J_per_m2": "The energy to part the interface into two relaxed slabs, with the film still strained.", "shortest_distance_across_A": "The shortest distance between an atom of the substrate and one of the film.", "contact_potential_eV": "The film's work function less the substrate's, on the bare faces that join."}, "search": ["the learned potential PET-MAD, with D3's dispersion, relaxed 32 placings, and has a work of separation of 3.25 J/m² for this one", "Be ends, before relaxing and in one cell of its face, in Be, Be at 0.7 Å, Be at 2.0 Å, Be at 2.6 Å", "IrSi ends, before relaxing and in one cell of its face, in Si₂, Ir₄ at 0.9 Å, Si₂ at 1.8 Å, Si₂ at 2.9 Å"], "other_endings": [], "bonding": "shortest distance across 2.21 Å (Si–Be, the film's atom first); contacts within 1.17 times their covalent radii and 0.7 Å of both atoms' shortest: Si–Be 12.4 per nm² at 2.21–2.37 Å, Ir–Be 16.1 per nm² at 2.33–2.73 Å", "structure": {"cell_A": [[0.0, 7.148, 0.0], [-11.307, 0.0, 0.0], [0.0, 0.0, 34.56]], "symbols": "Be Be Be Be Be Be Be Be Be Be Be Be Be Be Be Be Be Be Be Be Be Be Be Be Be Be Be Be Be Be Be Be Be Be Be Be Be Be Be Be Be Be Be Be Be Be Be Be Be Be Be Be Be Be Be Be Be Be Be Be Be Be Be Be Be Be Be Be Be Be Be Be Be Be Be Be Be Be Be Be Be Be Be Be Be Be Be Be Be Be Be Be Be Be Be Be Be Be Be Be Be Be Be Be Be Be Be Be Be Be Be Be Be Be Be Be Be Be Be Be Si Si Ir Ir Ir Ir Si Si Si Si Ir Ir Ir Ir Si Si Si Si Ir Ir Ir Ir Si Si Si Si Ir Ir Ir Ir Si Si Si Si Ir Ir Ir Ir Si Si Si Si Ir Ir Ir Ir Si Si Si Si Ir Ir Ir Ir Si Si Si Si Ir Ir Ir Ir Si Si", "substrate_atoms": 120, "positions_from_the_learned_potential_A": [[-7.92, 2.68, 6.52], [-9.05, 0.9, 7.07], [-6.79, 2.68, 8.42], [-7.91, 0.89, 9.02], [-7.92, 2.68, 10.35], [-9.05, 0.89, 10.97], [-6.78, 2.68, 12.27], [-7.92, 0.9, 12.9], [-7.95, 2.68, 14.21], [-9.07, 0.9, 14.92], [-6.75, 2.68, 16.01], [-7.89, 0.92, 16.82], [-7.92, 6.26, 6.52], [-9.05, 4.47, 7.07], [-6.79, 6.26, 8.42], [-7.91, 4.47, 9.02], [-7.92, 6.26, 10.35], [-9.05, 4.47, 10.97], [-6.78, 6.25, 12.27], [-7.92, 4.46, 12.89], [-7.95, 6.25, 14.19], [-9.07, 4.47, 14.88], [-6.81, 6.26, 16.02], [-7.9, 4.47, 16.73], [-5.66, 2.68, 6.52], [-6.79, 0.9, 7.07], [-4.52, 2.68, 8.42], [-5.65, 0.89, 9.02], [-5.65, 2.68, 10.35], [-6.78, 0.89, 10.97], [-4.52, 2.68, 12.27], [-5.65, 0.89, 12.89], [-5.62, 2.67, 14.19], [-6.79, 0.89, 14.83], [-4.51, 2.69, 16.11], [-5.66, 0.9, 16.73], [-5.66, 6.26, 6.52], [-6.79, 4.47, 7.07], [-4.52, 6.26, 8.42], [-5.65, 4.47, 9.02], [-5.65, 6.26, 10.35], [-6.78, 4.47, 10.97], [-4.52, 6.25, 12.27], [-5.65, 4.47, 12.9], [-5.63, 6.26, 14.21], [-6.78, 4.46, 14.83], [-4.53, 6.27, 16.13], [-5.68, 4.49, 16.83], [-3.4, 2.68, 6.52], [-4.53, 0.9, 7.07], [-2.26, 2.68, 8.42], [-3.39, 0.89, 9.02], [-3.39, 2.68, 10.35], [-4.52, 0.89, 10.97], [-2.26, 2.68, 12.27], [-3.39, 0.9, 12.93], [-3.37, 2.69, 14.23], [-4.49, 0.9, 14.89], [-2.3, 2.68, 16.36], [-3.47, 0.82, 17.01], [-3.4, 6.26, 6.52], [-4.53, 4.47, 7.07], [-2.26, 6.26, 8.42], [-3.39, 4.47, 9.02], [-3.39, 6.26, 10.35], [-4.52, 4.47, 10.97], [-2.26, 6.25, 12.27], [-3.39, 4.46, 12.92], [-3.36, 6.26, 14.21], [-4.5, 4.47, 14.91], [-2.26, 6.23, 16.1], [-3.46, 4.53, 16.92], [-1.14, 2.68, 6.52], [-2.27, 0.9, 7.07], [-0.0, 2.68, 8.42], [-1.13, 0.89, 9.02], [-1.13, 2.68, 10.35], [-2.26, 0.89, 10.97], [-0.0, 2.68, 12.27], [-1.13, 0.89, 12.94], [-1.12, 2.68, 14.23], [-2.25, 0.91, 14.94], [-0.0, 2.66, 16.11], [-1.15, 0.84, 16.94], [-1.14, 6.26, 6.52], [-2.27, 4.47, 7.07], [-0.0, 6.26, 8.42], [-1.13, 4.47, 9.02], [-1.13, 6.26, 10.35], [-2.26, 4.47, 10.97], [-0.0, 6.25, 12.27], [-1.13, 4.47, 12.94], [-1.13, 6.25, 14.24], [-2.24, 4.44, 14.9], [-11.27, 6.26, 16.37], [-1.11, 4.42, 16.95], [-10.18, 2.68, 6.52], [-0.0, 0.9, 7.07], [-9.05, 2.68, 8.42], [-10.18, 0.89, 9.02], [-10.18, 2.68, 10.35], [-11.31, 0.89, 10.97], [-9.05, 2.68, 12.27], [-10.18, 0.89, 12.92], [-10.2, 2.68, 14.21], [-0.01, 0.87, 14.9], [-9.05, 2.7, 16.14], [-10.1, 0.95, 16.94], [-10.18, 6.26, 6.52], [-0.0, 4.47, 7.07], [-9.05, 6.26, 8.42], [-10.18, 4.47, 9.02], [-10.18, 6.26, 10.35], [-11.31, 4.47, 10.97], [-9.05, 6.25, 12.27], [-10.18, 4.47, 12.93], [-10.2, 6.26, 14.22], [-0.01, 4.48, 14.94], [-9.06, 6.26, 16.11], [-10.09, 4.41, 17.01], [-10.04, 5.59, 28.03], [-9.26, 2.01, 28.04], [-11.07, 0.51, 27.4], [-2.58, 4.08, 27.4], [-10.98, 3.52, 27.18], [-8.32, 7.1, 27.18], [-0.85, 5.59, 26.64], [-1.5, 2.02, 26.65], [-10.01, 6.97, 25.43], [-9.3, 3.39, 25.43], [-11.08, 1.88, 24.68], [-2.58, 5.45, 24.68], [-11.07, 4.96, 24.49], [-8.23, 1.38, 24.49], [-0.81, 6.99, 23.74], [-1.53, 3.42, 23.74], [-9.99, 1.16, 22.69], [-9.29, 4.73, 22.68], [-11.07, 3.2, 21.97], [-2.59, 6.78, 21.97], [-11.05, 6.29, 21.72], [-8.25, 2.71, 21.72], [-0.82, 1.19, 21.03], [-1.52, 4.76, 21.03], [-10.0, 2.55, 19.88], [-9.29, 6.12, 19.83], [-11.12, 4.62, 19.16], [-2.53, 1.04, 19.18], [-11.07, 0.47, 19.01], [-8.29, 4.05, 19.0], [-0.73, 2.58, 18.3], [-1.62, 6.16, 18.3], [-4.39, 5.59, 28.03], [-3.61, 2.01, 28.04], [-5.41, 0.51, 27.4], [-8.24, 4.08, 27.4], [-5.33, 3.52, 27.18], [-2.67, 7.1, 27.18], [-6.5, 5.59, 26.64], [-7.15, 2.02, 26.65], [-4.35, 6.97, 25.43], [-3.65, 3.39, 25.43], [-5.43, 1.88, 24.68], [-8.23, 5.45, 24.68], [-5.42, 4.96, 24.49], [-2.58, 1.38, 24.49], [-6.47, 6.99, 23.74], [-7.19, 3.42, 23.74], [-4.36, 1.16, 22.68], [-3.66, 4.73, 22.69], [-5.42, 3.19, 21.95], [-8.24, 6.77, 21.95], [-5.4, 6.29, 21.72], [-2.6, 2.71, 21.72], [-6.49, 1.18, 20.98], [-7.16, 4.75, 20.98], [-4.36, 2.55, 19.84], [-3.65, 6.12, 19.88], [-5.46, 4.6, 19.19], [-8.19, 1.03, 19.17], [-5.36, 0.48, 19.01], [-2.58, 4.04, 19.02], [-6.43, 2.57, 18.21], [-7.21, 6.14, 18.21]], "relaxed_positions_A": [[-7.92, 2.68, 6.52], [-9.05, 0.9, 7.07], [-6.79, 2.68, 8.42], [-7.91, 0.89, 9.02], [-7.92, 2.68, 10.35], [-9.05, 0.89, 10.97], [-6.78, 2.68, 12.27], [-7.92, 0.9, 12.91], [-7.94, 2.68, 14.22], [-9.06, 0.9, 14.92], [-6.75, 2.68, 16.01], [-7.9, 0.9, 16.83], [-7.92, 6.26, 6.52], [-9.05, 4.47, 7.07], [-6.79, 6.26, 8.42], [-7.91, 4.47, 9.02], [-7.92, 6.26, 10.35], [-9.05, 4.47, 10.97], [-6.78, 6.25, 12.27], [-7.92, 4.46, 12.9], [-7.95, 6.25, 14.2], [-9.08, 4.48, 14.89], [-6.81, 6.25, 16.02], [-7.9, 4.47, 16.73], [-5.66, 2.68, 6.52], [-6.79, 0.9, 7.07], [-4.52, 2.68, 8.42], [-5.65, 0.89, 9.02], [-5.65, 2.68, 10.35], [-6.78, 0.89, 10.97], [-4.52, 2.68, 12.27], [-5.65, 0.89, 12.89], [-5.62, 2.67, 14.2], [-6.79, 0.88, 14.83], [-4.52, 2.69, 16.12], [-5.67, 0.9, 16.73], [-5.66, 6.26, 6.52], [-6.79, 4.47, 7.07], [-4.52, 6.26, 8.42], [-5.65, 4.47, 9.02], [-5.65, 6.26, 10.35], [-6.78, 4.47, 10.97], [-4.52, 6.25, 12.27], [-5.65, 4.47, 12.91], [-5.63, 6.26, 14.22], [-6.78, 4.46, 14.83], [-4.53, 6.27, 16.14], [-5.67, 4.48, 16.84], [-3.4, 2.68, 6.52], [-4.53, 0.9, 7.07], [-2.26, 2.68, 8.42], [-3.39, 0.89, 9.02], [-3.39, 2.68, 10.35], [-4.52, 0.89, 10.97], [-2.26, 2.68, 12.27], [-3.39, 0.9, 12.92], [-3.37, 2.69, 14.23], [-4.49, 0.9, 14.89], [-2.32, 2.67, 16.32], [-3.47, 0.83, 16.97], [-3.4, 6.26, 6.52], [-4.53, 4.47, 7.07], [-2.26, 6.26, 8.42], [-3.39, 4.47, 9.02], [-3.39, 6.26, 10.35], [-4.52, 4.47, 10.97], [-2.26, 6.25, 12.27], [-3.39, 4.47, 12.91], [-3.37, 6.26, 14.22], [-4.51, 4.47, 14.91], [-2.29, 6.24, 16.11], [-3.45, 4.53, 16.88], [-1.14, 2.68, 6.52], [-2.27, 0.9, 7.07], [-0.0, 2.68, 8.42], [-1.13, 0.89, 9.02], [-1.13, 2.68, 10.35], [-2.26, 0.89, 10.97], [0.0, 2.68, 12.27], [-1.13, 0.89, 12.94], [-1.12, 2.68, 14.23], [-2.25, 0.91, 14.93], [0.02, 2.66, 16.12], [-1.15, 0.84, 16.91], [-1.14, 6.26, 6.52], [-2.27, 4.47, 7.07], [-0.0, 6.26, 8.42], [-1.13, 4.47, 9.02], [-1.13, 6.26, 10.35], [-2.26, 4.47, 10.97], [0.0, 6.25, 12.27], [-1.13, 4.47, 12.94], [-1.13, 6.26, 14.23], [-2.24, 4.45, 14.9], [-11.25, 6.25, 16.34], [-1.12, 4.42, 16.92], [-10.18, 2.68, 6.52], [-0.0, 0.9, 7.07], [-9.05, 2.68, 8.42], [-10.18, 0.89, 9.02], [-10.18, 2.68, 10.35], [-11.31, 0.89, 10.97], [-9.05, 2.68, 12.27], [-10.18, 0.89, 12.92], [-10.2, 2.68, 14.22], [-0.02, 0.88, 14.9], [-9.04, 2.69, 16.15], [-10.11, 0.95, 16.9], [-10.18, 6.26, 6.52], [-0.0, 4.47, 7.07], [-9.05, 6.26, 8.42], [-10.18, 4.47, 9.02], [-10.18, 6.26, 10.35], [-11.31, 4.47, 10.97], [-9.05, 6.25, 12.27], [-10.18, 4.47, 12.93], [-10.2, 6.26, 14.23], [-0.01, 4.48, 14.93], [-9.04, 6.26, 16.12], [-10.1, 4.41, 16.98], [-10.04, 5.49, 28.05], [-9.26, 1.91, 28.05], [-11.07, 0.41, 27.41], [-2.59, 3.98, 27.41], [-10.99, 3.43, 27.19], [-8.32, 7.01, 27.19], [-0.85, 5.5, 26.66], [-1.5, 1.93, 26.66], [-10.01, 6.88, 25.44], [-9.3, 3.3, 25.44], [-11.08, 1.78, 24.7], [-2.58, 5.36, 24.7], [-11.07, 4.86, 24.51], [-8.24, 1.29, 24.5], [-0.81, 6.9, 23.76], [-1.53, 3.33, 23.76], [-10.01, 1.1, 22.69], [-9.29, 4.67, 22.68], [-11.07, 3.15, 21.97], [-2.58, 6.72, 21.97], [-11.06, 6.23, 21.7], [-8.25, 2.67, 21.7], [-0.82, 1.14, 21.01], [-1.52, 4.72, 21.01], [-10.02, 2.55, 19.86], [-9.28, 6.12, 19.82], [-11.12, 4.64, 19.13], [-2.53, 1.06, 19.16], [-11.05, 0.45, 18.99], [-8.29, 4.04, 18.99], [-0.75, 2.58, 18.31], [-1.61, 6.16, 18.3], [-4.39, 5.49, 28.05], [-3.61, 1.91, 28.05], [-5.41, 0.41, 27.41], [-8.24, 3.98, 27.41], [-5.33, 3.43, 27.19], [-2.67, 7.01, 27.19], [-6.5, 5.5, 26.66], [-7.15, 1.93, 26.66], [-4.35, 6.88, 25.44], [-3.65, 3.3, 25.44], [-5.43, 1.78, 24.7], [-8.23, 5.36, 24.7], [-5.42, 4.86, 24.51], [-2.58, 1.29, 24.5], [-6.47, 6.9, 23.76], [-7.19, 3.33, 23.76], [-4.37, 1.1, 22.69], [-3.64, 4.67, 22.69], [-5.42, 3.15, 21.96], [-8.24, 6.72, 21.95], [-5.4, 6.24, 21.7], [-2.59, 2.66, 21.7], [-6.49, 1.14, 20.98], [-7.17, 4.72, 20.98], [-4.37, 2.54, 19.83], [-3.64, 6.11, 19.86], [-5.47, 4.6, 19.19], [-8.18, 1.03, 19.17], [-5.36, 0.46, 19.0], [-2.61, 4.03, 19.0], [-6.47, 2.57, 18.21], [-7.17, 6.14, 18.21]], "largest_force_eV_per_A": 0.02}, "run_times": ["structure search with the learned potential PET-MAD and D3 (184 atoms): 273 s on 16 vCPUs (AMD EPYC).", "r²SCAN+rVV10 relaxation of a slab in our DFT code, 3 runs (64 to 184 atoms): 49 to 141 s each on 16 vCPUs (AMD EPYC).", "r²SCAN+rVV10 single point of a slab in our DFT code, 3 runs (64 to 184 atoms): 63 to 308 s each on 16 vCPUs (AMD EPYC)."]}